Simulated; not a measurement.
{"formula": "ScAsTe", "space_group": "Pnma", "property": "elastic stiffness", "method": {"name": "r²SCAN, from the stresses under strains of about 1% with the atoms relaxed, at 0 K", "program": "dft", "known_error": "In our tests of r²SCAN on semiconductors and insulators without moments, the bulk modulus was typically 6% from the measured one (167 crystals), and the shear modulus 4%, mostly too high (57)."}, "notes": ["The constants are the independent ones, in Voigt's notation, with x along a and y in the plane of a and b.", "The first three moduli are a polycrystal's, as Hill's means of Reuss's and Voigt's bounds, and they give the sound speeds and the Debye temperature. The hydrostatic bulk modulus is a single crystal's, in the limit of zero pressure. The minimum conductivity is Cahill's estimate of what vibrations alone would carry in the same solid fully disordered, at high temperature, and isn't the crystal's.", "An elastically stable crystal can still have unstable vibrations.", "The values leave out spin–orbit coupling."], "caution": "The crystal's structure or ground state is in some doubt; see the notes after the results.", "structure": {"cell": {"a": 7.244, "b": 3.924, "c": 9.496}, "sites": [["Sc", "4c", 0.2366, 0.25, 0.1586], ["As", "4c", 0.1012, 0.25, 0.4589], ["Te", "4c", 0.0787, 0.25, 0.8505]], "relaxed_in": "r²SCAN", "starting_structure": "a calculated one from the Alexandria database"}, "values": {"bulk_modulus_GPa": 73.5, "shear_modulus_GPa": 47.4, "young_modulus_GPa": 117, "poisson_ratio": 0.23, "elastically_stable": true, "elastic_constants_GPa": {"C11": 136, "C12": 59.5, "C13": 39.0, "C22": 134, "C23": 39.9, "C33": 120, "C44": 50.0, "C55": 42.6, "C66": 65.7}, "density_g_per_cm3": 6.09, "hydrostatic_bulk_modulus_GPa": 73.0, "bulk_modulus_bounds_GPa": [73.0, 74.0], "shear_modulus_bounds_GPa": [46.5, 48.4], "universal_anisotropy_index": 0.21, "bulk_over_shear_modulus": 1.55, "young_moduli_along_x_y_z_GPa": [105, 103, 104], "linear_compressibilities_along_x_y_z_per_TPa": [3.96, 4.01, 5.73], "longitudinal_sound_speed_km_per_s": 4.74, "transverse_sound_speed_km_per_s": 2.79, "mean_sound_speed_km_per_s": 3.09, "debye_temperature_K": 326, "minimum_lattice_thermal_conductivity_W_per_m_K": 0.72}, "ground_state": {"method": "r²SCAN", "program": "dft", "energy_above_hull_meV_per_atom": 53, "magnetic_order": "none"}, "notes_on_the_results": {"notes": ["The remaining notes are on the crystal's structure and ground state.", "In r²SCAN, a gap as narrow as this crystal's is often half the real one, or less."]}, "run_times": {"this_property": ["r²SCAN relaxation in a fixed cell for the elastic constants, 2 runs (12 atoms, 1,190 k-points): 34 s (4 steps) and 40 s (5 steps) on one H100 GPU.", "r²SCAN relaxation in a fixed cell for the elastic constants, 4 runs (12 atoms, 1,190 k-points): from 1.8 min to 3.5 min (both of those: 4 steps) on 16 vCPUs (AMD EPYC), summing to 11 min.", "Together these used 2.9 vCPU-hours and 74 s of an H100."]}}